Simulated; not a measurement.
{"step": "SiH3Cl* → SiH2Cl* + H*", "covered_by": "F*, 15 in the cell, or 12.1 a nm²", "face": "tetragonal WSi₂(112)", "about": "Part of a network of reactions for the thermal atomic layer deposition of WSi2 on itself. The slab was cut from the crystal at rev-vdW-DF2's lattice (a = 3.226, c = 7.858 Å), and is 8.4 Å thick, with its lowest 57% of atoms held and Si outermost. In rev-vdW-DF2 it had the lowest surface energy of 19 endings of 9 low-index faces that aren't polar, each in its smallest cell, at chemical potentials midway between those of the film's equilibria with its two neighbouring solids. In rev-vdW-DF2's tests of this slab with Cl, CO and an adatom, a finer k-mesh than the energies' moved an energy of adsorption by up to 0.005 eV (0.3%), a wider cell (where the site was the same) by 0.04 eV (2.4%), and more held layers by 0.09 eV (5.5%), where the percentages are of those energies' mean size. Its outer atoms shift off their symmetric places, in patterns that lie within 0.02 eV a cell of one another. The film is taken to be this form of the crystal, though it may grow in another, or be amorphous.", "method": "Plane-wave PAW DFT in our DFT code. rev-vdW-DF2 made the structures and vibrations, from starts that learned potentials proposed, and r²SCAN+rVV10, optB88-vdW and RPBE are single points on those structures. optB88-vdW is close kin to rev-vdW-DF2, so their agreement shows little. RPBE has no dispersion, so it binds large fragments too weakly, to the slab and to each other. A star marks what is adsorbed. Energies are electronic, with no zero-point energy unless they say so. PET-MAD ran with D3 dispersion. The slab is W24Si60, with its lowest 48 atoms held, in a cell of 1.24 nm² by 27.5 Å, with a dipole correction. Its k-mesh is 2×2 shifted for structures and 3×3 for energies, which are extrapolated from a Gaussian smearing of 0.2 eV. Each energy had a search for lower electronic states. rev-vdW-DF2's also tested for a magnet, and the other methods have spin only where it found one. In a bond or a structure the slab's atoms are marked (s) and the layer's (l), and z is from the slab's highest atom under the layer alone. Atoms count as bonded within 1.22 times the sum of their covalent radii plus 0.1 Å, and hollows of different stacking aren't told apart. Wavenumbers are with the slab held still, so by the reduced mass the stretch of a bond to one of its atoms is too low, by up to about half where that atom is much the lighter. The layer is held still too, so the stretch of a heavy atom's bond to one of its light atoms can be several times too low. The layer's copies are spectators, and whatever the equation names is added to them. Every structure has that same count, which stay whole on the slab but are arranged anew, and its energy is taken against the layer alone, as its own search arranged it, which needn't be the lowest way. What is added can squeeze the spectators into the rest of a small cell, which can cost more than on a wide face at this coverage. Only a metal atom that is added, bare or in a complex, may bond to spectators, and not if one of its ligands is their like. Any other bond to one counts as another species, and so as another step. Whether such a layer would form, or last at a process's temperature, isn't tested here. Each reactant and product is at its lowest found, in a cell of its own with the whole layer. But SiH3Cl* was sought by landing the free molecule, so a lower form may lie behind a barrier. A path may pass through such a form, and the values still count from the given one.", "the_layer_alone_in_rev-vdW-DF2": {"copies_by_their_bonds": {"F to 1 Si": 10, "F to 1 Si and 1 W": 4, "F to 2 Si": 1}, "it_rebuilds_the_face": "It moves atoms of the slab by up to about 1.5 Å."}, "search": "The learned potential PET-MAD began 18 scans and 40 guesses with the bonds half made, tried tops in 112 further arrangements of the spectators, and refined the lowest.", "known_errors": ["Against 15 barriers of small molecules on Ru, Rh, Ir and NiAl, derived from measurements (three are those of functionals that match molecular beams, one of them RPBE), the mean absolute error was 0.41 eV (46% of the mean size) in rev-vdW-DF2, 0.50 (55%) in r²SCAN+rVV10, 0.35 (39%) in optB88-vdW and 0.16 (18%) in RPBE. On average rev-vdW-DF2 put the 7 from the gas 0.56 eV (77%) too low, the 5 splittings on the surface 0.29 eV (31%) too low and the 3 recombinations 0.28 eV (22%) too high. In rev-vdW-DF2, 29 differences between them of over 0.2 eV (0.87 on average) were 58% off, and 86% had the right sign. So rev-vdW-DF2 missed our pass mark (0.2 eV and 25%, with differences under 50% off and 85% right in sign). RPBE met it. Trends between faces are barely tested. No measured case had a halogen, a precursor or a large ligand, or was on Mo or a silicide.", "That check is of clean faces. Among spectators only two values were checked, water's binding among O on Ru and CO's barrier to burning among O on Rh (with 0.44 of a layer, against the measured 0.5), and the mean absolute error was 0.18 eV (20% of the mean size) in rev-vdW-DF2, 0.33 (37%) in r²SCAN+rVV10, 0.18 (21%) in optB88-vdW and 0.27 (30%) in RPBE. These are too few for a pass.", "A lower arrangement may exist. A fragment that is no step's reactant has seldom had such a start.", "Of 161 random states and tops on covered faces, a search twice as long from another seed found one lower by over 0.1 eV for 29 (18%), by 1.12 eV at most, and only a higher one for 25. It found one for 1 of the 2 that had none.", "In 14 random cases with no spin in the narrower cells, VASP's r²SCAN+rVV10 gave the saddles' heights over their two ends within 0.008 eV of this program's on average (1.0% of their mean size), and 0.04 eV at worst."], "outcome": "Its barrier is unknown, which doesn't show that the step is slow. At the top that was found, a spectator had reacted or been pushed off, or an atom of the slab had left its site. That may mean that the layer leaves it no room or reacts with it, or only that the search failed.", "reaction_energy_eV": {"covered": {"rev-vdW-DF2": -0.41, "r²SCAN+rVV10": -0.54, "optB88-vdW": -0.45, "RPBE": 0.08, "range": "0.62 eV, 168% of their mean size (0.13 eV without RPBE)", "signs": "differ, but only by RPBE's"}, "clean": {"rev-vdW-DF2": -1.18, "r²SCAN+rVV10": -1.35, "optB88-vdW": -1.16, "RPBE": -1.19}}, "notes_on_the_results": {"doubts": ["SiH3Cl*, with the layer, moves an atom of the slab by about 1.48 Å, so it doesn't simply lie on the face as that was cut.", "In rev-vdW-DF2 2 of 6 starts of SiH3Cl* didn't stay as they were. The lowest of those moved an atom of the surface by 2.1 Å, 0.15 eV above the given state.", "H*, with the layer, moves an atom of the slab by about 1.5 Å, so it doesn't simply lie on the face as that was cut.", "SiH2Cl*, with the layer, moves an atom of the slab by about 1.61 Å, so it doesn't simply lie on the face as that was cut."]}, "run_times": ["a search for a fragment's layers with the learned potential PET-MAD (113 atoms): 4,293 s on 16 vCPUs (AMD EPYC).", "anneals by molecular dynamics, and relaxations with a learned potential, and not DFT (99 atoms): 111 s on one shared H100.", "relaxations with a learned potential, and not DFT (99 atoms): 3 s on one shared H100.", "rev-vdW-DF2 relaxation of a slab in our DFT code, 4 runs (99 atoms): 69 to 107 s each on 16 vCPUs (AMD EPYC).", "rev-vdW-DF2 single point on a slab in our DFT code, with a search for lower electronic states, 3 runs (99 to 104 atoms): 65 to 341 s each on 16 vCPUs (AMD EPYC, Intel Xeon).", "a search for a fragment's poses with the learned potential PET-MAD (89 atoms): 133 s on 16 vCPUs (AMD EPYC).", "a search for a step's saddles with the learned potential PET-MAD, 2 runs (89 to 104 atoms): 1,253 to 1,878 s each on 16 vCPUs (AMD EPYC).", "a search for a fragment's poses among spectators with the learned potential PET-MAD (104 atoms): 1,327 s on 16 vCPUs (AMD EPYC).", "rev-vdW-DF2 search for a saddle and its ends in our DFT code, with the learned potential PET-MAD choosing the steps, 2 runs (104 atoms): 1,267 to 1,568 s each on 16 vCPUs (AMD EPYC, Intel Xeon).", "r²SCAN+rVV10 single point on a slab in our DFT code, with a search for lower electronic states, 2 runs (99 to 104 atoms): 104 to 165 s each on 16 vCPUs (AMD EPYC).", "optB88-vdW single point on a slab in our DFT code, with a search for lower electronic states, 2 runs (99 to 104 atoms): 44 to 46 s each on 16 vCPUs (AMD EPYC).", "RPBE single point on a slab in our DFT code, with a search for lower electronic states, 2 runs (99 to 104 atoms): 41 to 108 s each on 16 vCPUs (AMD EPYC).", "rev-vdW-DF2 relaxation of a held top in our DFT code, with the learned potential PET-MAD choosing the steps (104 atoms): 153 s on 16 vCPUs (AMD EPYC).", "rev-vdW-DF2 force constants of an adsorbate by finite differences in our DFT code (104 atoms): 767 s on 16 vCPUs (Intel Xeon)."]}